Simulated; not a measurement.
{"formula": "Y3BBi", "space_group": "Cmmm", "property": "relaxed structure and formation energy", "method": {"name": "r²SCAN+rVV10", "program": "our DFT code", "known_error": "On compounds with a large volume per atom in our tests, it missed measured formation enthalpies by 0.06 eV per atom and volumes by 1.7% on average. Its competing phases and elements may have used any of our builds. Put on one zero, their energies agreed within 0.13 meV per atom in nine of ten, but about one magnetic run in fifty ended in another state."}, "notes": ["A learned potential took the relaxation's first steps, and DFT finished it. No distortion of lower symmetry was looked for, except any that an order of spins or orbitals brings, so the crystal may be unstable against one.", "The values with spin–orbit coupling rest on a further run, with no atom moved and the spins started along c. All the others leave it out. In our tests on six compounds, our DFT code and VASP differed by 0.01 eV per atom on average in the coupling's effect on the formation energy.", "The hull is built from a list of measured and predicted phases of these elements, in the same method. Most of those were relaxed by a learned potential and then loosely by DFT, which in a few left the potential's cell as it was.", "In our tests the cohesive energies of 22 transition metals missed by 0.4 eV per atom on average, and a compound carries its elements' errors in proportion.", "Without spin–orbit coupling, which lowers free atoms of Tl, Pb, Bi and Po, the cohesive energy is too high.", "The states at the Fermi level are averaged over about 0.1 eV.", "A label such as Y1 counts that element's sites, in the structure's order.", "Our list of phases has no other structure of this formula, so none was compared."], "caution": "Some of these results are doubtful; see the notes after them.", "values": {"formation_energy_eV_per_atom": -0.57, "energy_above_hull_meV_per_atom": 101, "cohesive_energy_eV_per_atom": 4.95, "band_gap_eV": 0.0, "states_at_fermi_level_per_eV_per_atom": 0.42, "unenhanced_sommerfeld_coefficient_mJ_per_K2_per_mol_of_atoms": 0.99, "density_g_per_cm3": 6.28, "volume_Å3_per_atom": 25.71, "magnetic_order": "ferromagnetic", "kind_of_order_is_decided_in_this_method": false, "net_moment_μB_per_formula_unit": 0.64, "formation_energy_with_spin_orbit_eV_per_atom": -0.551, "band_gap_with_spin_orbit_eV": 0.0, "states_at_fermi_level_with_spin_orbit_per_eV_per_atom": 0.43, "dimensions_of_bonding": 3, "is_polar": false, "nearest_neighbours_Å": {"Y–B": 2.5, "Y–Bi": 3.42}, "neighbours": {"Y1": "2 B at 2.54 Å (180° apart), 4 Bi at 3.46 Å and 8 Y (2 at 3.48, 4 at 3.53 and 2 at 3.70 Å)", "Y2": "2 B at 2.54 Å (93° apart), 8 Y at 3.48 to 3.70 Å and 4 Bi at 3.67 Å", "Y3": "2 B at 2.50 Å (177° apart), 3 Bi (1 at 3.42 and 2 at 3.49 Å) and 8 Y (4 at 3.53 and 4 at 3.59 Å)", "B": "6 Y (2 at 2.50 and 4 at 2.54 Å) [BY₆ octahedron, angles 87 to 93°]", "Bi": "11 Y at 3.42 to 3.67 Å"}, "lowest_mixture_of_other_formulas": [{"formula": "Y5Bi3", "space_group": "Pnma", "share_of_atoms": 0.533, "formation_energy_eV_per_atom": -0.889, "structure_is_from": "the Materials Project"}, {"formula": "YB2", "space_group": "P6/mmm", "share_of_atoms": 0.3, "formation_energy_eV_per_atom": -0.653, "structure_is_from": "the Materials Project"}, {"formula": "Y", "share_of_atoms": 0.167}], "energy_above_that_mixture_meV_per_atom": 101}, "structure": {"cell": {"a": 6.97, "b": 14.783, "c": 4.99}, "sites": [["Y", "4e", 0.25, 0.25, 0], ["Y", "4g", 0.2494, 0, 0], ["Y", "4j", 0, 0.1295, 0.5], ["B", "4i", 0, 0.125, 0], ["Bi", "4j", 0, 0.361, 0.5]], "relaxed_in": "r²SCAN+rVV10", "before_relaxation": {"source": "a calculated one from the Open Quantum Materials Database", "space_group": "Cmmm", "cell": {"a": 6.993, "b": 14.871, "c": 5.014}, "sites": [["Y", "4e", 0.25, 0.25, 0], ["Y", "4g", 0.2472, 0, 0], ["Y", "4j", 0, 0.1303, 0.5], ["B", "4i", 0, 0.1254, 0], ["Bi", "4j", 0, 0.3626, 0.5]]}}, "notes_on_the_results": {"notes": ["The formation energy is relative to hcp Y (ferromagnetic in r²SCAN+rVV10, unlike the real metal; the moments lower that metal by about 40 meV per Y atom), α-rhombohedral B and rhombohedral Bi.", "The magnetic order is undecided, since a rougher run with opposed spins, which are slight within the atomic spheres, ended near or below parallel spins and wasn't followed up. DFT often gives a metal weak moments that the real one lacks, so this one's may not be real."]}, "run_times": {"relaxation_and_ground_state": ["The learned potential PET-MAD, first guess at the structure, which DFT may not use (10 atoms): 14 s on 4 vCPUs (AMD EPYC).", "Our DFT code, r²SCAN+rVV10 single point, 2 runs (10 atoms): 20 s (200 k-points, light settings) and 35 s (48 k-points, spin-polarised) on 4 vCPUs (Intel Xeon).", "Our DFT code, r²SCAN+rVV10 single point, 10 runs: from 8 s (10 atoms, 200 k-points, spin-polarised, light settings) to 40 s (20 atoms, 100 k-points, spin-polarised, light settings) on 16 vCPUs (Intel Xeon), summing to 4.3 min.", "Our DFT code, r²SCAN+rVV10 relaxation, 2 runs (10 atoms, 144 k-points, 5 steps): 11 s and 27 s (spin-polarised) on 16 vCPUs (Intel Xeon).", "Our DFT code, r²SCAN+rVV10 single point with band energies (10 atoms, 360 k-points, bands at 172 k-points, spin-polarised): 29 s on 16 vCPUs (Intel Xeon).", "Our DFT code, r²SCAN+rVV10 single point with density of states (10 atoms, 90 k-points, 720-point k-mesh for the density of states, spin-polarised): 20 s on 16 vCPUs (Intel Xeon).", "Our DFT code, r²SCAN+rVV10+SOC single point with density of states (10 atoms, 90 k-points, 720-point k-mesh for the density of states): 61 s on 16 vCPUs (Intel Xeon).", "Together these used 1.9 vCPU-hours."]}}